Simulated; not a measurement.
{"film": "Ir", "face": "Ir(111)", "precursor": "Ir(EtCp)(cod)", "co_reactants": ["CH3OH"], "abbreviations": {"EtCpH": "1-ethylcyclopentadiene, C7H10", "EtCp": "ethylcyclopentadienyl, C7H9", "cod": "1,5-cyclooctadiene, C8H12"}, "about": "A calculated cycle of thermal atomic layer deposition (ALD), in growth on one face of the film itself, so it says nothing of nucleation on another material. Its values are calculated, and use a measurement only where they say so. The precursor and the process may never have been tried, and volatility wasn't calculated. * marks an adsorbed species, (g) a gas and (s) a solid. Formulas show which atoms are joined, and no multiple bonds.", "caveat": "In rev-vdW-DF2's tests of this slab with Cl, CO and an adatom, a finer k-mesh than the energies' moved an energy of adsorption by up to 0.02 eV (1.0%), a wider cell (where the site was the same) by 0.05 eV (2.3%), and more held layers by 0.06 eV (2.9%), where the percentages are of those energies' mean size.", "series": ["Thermal ALD on Ir(111) with CH3OH, in which the metal's precursor changes", "Thermal ALD on Ir(111) from Ir(EtCp)(cod), in which the co-reactant changes", "Thermal ALD from Ir(EtCp)(cod) and CH3OH, in which the film or its face changes"], "conditions": "Ir(EtCp)(cod) at 10 Pa for 2 s, then CH3OH at 100 Pa for 10 s, each followed by 5 s in vacuum.", "method": {"slab": "The slab was cut from the crystal at rev-vdW-DF2's lattice (a = 3.859 Å), and is 11.1 Å thick, with its lowest 67% of atoms held.", "dft": "Plane-wave PAW DFT in our DFT code. Each adsorbed fragment and each step was calculated alone on a slab about 11 to 14 Å wide. Learned potentials proposed poses and paths, and rev-vdW-DF2 gave the structures and the adsorbates' harmonic vibrations. r²SCAN+rVV10, optB88-vdW and RPBE are single points on those. optB88-vdW is close kin to rev-vdW-DF2, so their agreement shows little. RPBE has no dispersion, and can leave a molecule unbound on those structures, which acts as a false barrier to its landing, so its kinetics means little for bulky precursors.", "network": "The steps were listed by rule: the loss of each ligand, the scissions of small fragments, chosen transfers of H and of ligands, and the ways to volatile products. A step outside that list may be faster. A metal complex or silane that any of our cycles doses is taken only in the pose in which it lands, even where a step makes it on the face. Some have a form that is lower by 0.2 to about 2 eV, so such a step can be far too slow. A larger ligand breaks down only by the one or two routes that a rough search with the learned potential PET-MAD found easiest, and takes H in one order. That choice matters: for one Ru precursor, adding other cycles' carbon fragments cut the growth 7 to 600 times, and the precursor's own deposition thousands of times.", "rates": "Harmonic transition-state theory, on the adsorbates' own modes less a saddle's lowest, with those under 50 cm⁻¹ raised to that, and ideal gases with their full entropy. There's no tunnelling, and equivalent paths count once. Diffusion and a molecule's landing in its adsorbed state are assumed to have no barrier. An atom joins or leaves a solid, with no barrier, as a bare adatom. On a flat face a lone one usually lies well above the solid, so the last ligand may leave more easily at a real step or island. A metal atom can also do so with one of the face's O, as at a kink, and in a further run with one halogen. Either can give etching, which may or may not be real. Where DFT's layers of a compound film's own elements, or of Al or Zn, gather into islands, atoms also pass straight between those and the solids, which can speed etching as well as growth, though a step's values are a lone adatom's. Other atoms first have to leave theirs.", "simulation": "Our own mean-field rate equations, with 15 sites a nm² and nothing fitted to measurements, ran from the clean face for up to 100 cycles. Residues can go on building up for thousands, so even a growth that isn't marked as still changing may later fall, or stop. By-products never return, one with a metal, Si or B but no C or H leaves no faster than its vapour pressure in that functional allows (where it isn't also a reactant, and the calculated solids and 100 Pa of O2 can make it up; RPBE's is often many powers of ten above the others', and can give false etching), and the face keeps its structure. In a cycle, residues stay on top and block the face, and a solid that their chemical potentials favour is only noted. The precursor was also run by itself, on the steps that all its cycles on this face share, and once more with its metal's carbides, nitrides, oxides and phosphides free to grow and one atomic layer of the film within reach. Any carbon of its own can also become graphite, with no barrier, in a third such run, and in no other. In those three its own O, and its N except on a nitride, are crowded as its other fragments are. No other solid has a surface of its own, so the model can miss the growth of an oxide that ends a real window. The cycles ended sooner only where they repeated exactly, or were very slow to integrate. Any others are marked as still changing if their deposit varied by over 5% plus 0.005 atoms a nm² in the last 30, unless they swing. A swing's mean can depend on the time steps. Bare foreign adatoms that are under 1e-20 a site name no solid, unless the face also holds islands of them, or bare carbon chains.", "crowding": "A fragment's binding weakens as in DFT's layers of it, or of one with the same two or more atoms other than H, and steeply beyond the densest, which a small cell can make too sharp for a large ligand. Any other, and NH3, is raised by the layer's spreading pressure times its van der Waals footprint, and if it's volatile by at most its binding. Any attraction in DFT's layers is left out, unless single atoms gather into islands. A gas with a calculated vapour pressure counts as volatile above 1e-4 Pa, a sharp switch that can itself start or stop the growth. Only this cycle's own layers lend their curves, so another cycle on this face may crowd the same fragment differently. A molecule that may lie on top of the layer takes almost no room, so one that evaporates slowly can pile up past a layer. A metal complex's saddle is raised as its reactants are, and any other by the mean of its two sides. There are no hydrogen bonds between unlike species, so NH3 and H2O are hindered too much. In 5678 of our rev-vdW-DF2 calculations of a fragment or a saddle in a layer of another, made after this rule was chosen, the mean rise was 0.52 eV, and 0.80 eV by this rule, whose mean error was 0.50 eV (77% of the rises' mean size). 40% of those layers were of O, CO, Cl or F, and 75% on pure metals. A full layer can jam, since a step's products need their whole size in it, which can give a false lack of growth. Growth can be very sensitive to those sizes: making one residue 7% smaller cut one cycle's a hundredfold, and giving fragments that differ only in H their own sizes, in place of one, moved some onsets by over 200 K, in several functionals alike. The model also assumes that H crowds only H, that bare metal atoms crowd only each other, that a co-reactant's own O, N, halogen, Si, B, Al or Zn species crowd only each other (but for O beside a halide or oxide precursor), and that all the rest crowd each other. In DFT's layers those groups do crowd each other. The assumption stands in for a real layer's defects and for reactions on top of it, so the groups' amounts can add up to more than a real face holds. One further run has a single group. Where a layer was calculated in two cells, and its lone fragment binds more strongly in the wider one than in the narrower, that gain is left out, as is any smaller repulsion."}, "checks_against_measurements": ["This model missed our pass mark against published processes (70% of each outcome right, and temperatures within 50 K, better than guessing their median and 75% in order). So did an earlier version, whose cases guided its changes. It ran at its own doses, on flat faces, and is fitted to no case, but wasn't built blind to any. Growth counted, self-limited or not, at any temperature that the paper tried, unless one foreign solid stayed favoured. The figures are rev-vdW-DF2's. Its new cases are too few for a pass. Of 6 processes that grew the metal, it grew it in 3, but all of those are just old cases with one more dose. In 6 that grew an oxide or a nitride, it grew no metal, but nothing else either. For 7 precursors, its temperatures of decomposition were a mean 219 K from the published ones (42% of the absolute temperature; +162 K with its sign), or 120 K (23%; +40 K) if their carbon can become graphite, against 85 K for guessing their median. Many of the published ones are only upper bounds, and one is disputed. On the old cases, which are no test of the changes, it grew the metal in 19 of the 24 that did (RPBE in 4, and rev-vdW-DF2 in 2 if every adsorbate crowds every other), and wrongly in 3 of the 11 that didn't. It was off by 78 K (16%; +58 K) in 18 lowest reported temperatures of growth, against 47 K for guessing, and by 267 K (50%; +255 K) in 8 of decomposition, or 126 K (24%; +37 K) with graphite, against 86 K. Temperatures outside 50 to 650 °C count as those ends, and without graphite 9 of the 15 precursors didn't decompose below 650 °C. Most of the processes that grew the metal burn the ligands of Ru, Rh or Ir, and none confirms the model's growth from a chloride, or of a silicide or an aluminide.", "Against the tabulated enthalpies of 26 whole reactions of 12 precursors (halides, carbonyls and RuO₄), for each molecule of precursor, the mean absolute error was 1.57 eV (47% of the mean size) in rev-vdW-DF2, 1.59 (47%) in r²SCAN+rVV10, 1.94 (57%) in optB88-vdW and 1.76 (52%) in RPBE. Every one was too far uphill in every method, so the methods' spread doesn't show this error. VASP repeated three of them in all but RPBE, and was a further 0.05 to 0.36 eV uphill (2% to 13% of the error). In rev-vdW-DF2, 93 differences between them of over 0.3 eV (5.1 on average) were 15% off, and 95% had the right sign. So rev-vdW-DF2 missed our pass mark (0.5 eV and 15%). For 3 that burn two precursors' ligands, the mean absolute error was 5.53 eV (8.9% of the mean size) in rev-vdW-DF2, 4.46 (7.1%) in r²SCAN+rVV10, 5.67 (9.1%) in optB88-vdW and 4.88 (7.8%) in RPBE. So rev-vdW-DF2 missed our pass mark (the same).", "Against 15 barriers of small molecules on Ru, Rh, Ir and NiAl, derived from measurements (three are those of functionals that match molecular beams, one of them RPBE), the mean absolute error was 0.41 eV (46% of the mean size) in rev-vdW-DF2, 0.50 (55%) in r²SCAN+rVV10, 0.35 (39%) in optB88-vdW and 0.16 (18%) in RPBE. On average rev-vdW-DF2 put the 7 from the gas 0.56 eV (77%) too low, the 5 splittings on the surface 0.29 eV (31%) too low and the 3 recombinations 0.28 eV (22%) too high. In rev-vdW-DF2, 29 differences between them of over 0.2 eV (0.87 on average) were 58% off, and 86% had the right sign. So rev-vdW-DF2 missed our pass mark (0.2 eV and 25%, with differences under 50% off and 85% right in sign). RPBE met it. Trends between faces are barely tested. No measured case had a halogen, a precursor or a large ligand, or was on Mo or a silicide.", "Against 9 binding energies of H, O and small molecules on Ru, Rh and Ir, derived from measurements, the mean absolute error was 0.33 eV (29% of the mean size) in rev-vdW-DF2, 0.49 (43%) in r²SCAN+rVV10, 0.33 (29%) in optB88-vdW and 0.29 (25%) in RPBE. In rev-vdW-DF2, all of them were too strong. RPBE's error is mostly that of NH₃ and two alkanes, which it binds too weakly or not at all. In rev-vdW-DF2, 7 differences between them of over 0.2 eV (0.61 on average) were 25% off, and 100% had the right sign. So rev-vdW-DF2 missed our pass mark (0.2 eV and 25%, with differences under 50% off and 85% right in sign). Trends between faces are barely tested. No measured case had a halogen, a precursor or a large ligand, or was on Mo or a compound."], "this_network": {"fragments": 87, "steps": {"with a saddle": 111, "with no saddle on their lowest proposed path": 2, "with an estimated top": 4}, "layers": 12}, "how_steps_are_given": "Each functional's list is the reaction energy and the barrier (electronic, in eV), and log10 of the rate constant per second at 200, 300 and 400 °C. All are for the bare face, and count from reactants that lie apart, so crowding changes them. A rate is the constant times each reactant's coverage, and a landing's is for one site at its dose's pressure. The bonds and the prefactor are rev-vdW-DF2's, and the prefactor goes with the electronic barrier at 300 °C. The lists of fastest steps rank only scissions, chosen transfers and desorption, and not additions or most other reverse steps, which may be faster.", "cycle": {"simulation": "rev-vdW-DF2's at 400 °C", "outcome": "no growth of Ir, with solid C favoured", "route": "A closed route for one unit of film, which doesn't run at any useful rate. It's pieced together from the commonest steps in any of that simulation's cycles, with a preference for taking up a co-reactant and for ordinary by-products.", "net": {"reaction": "Ir(EtCp)(cod)(g) + 9/4 CH3OH(g) → Ir(s) + 15/2 C2H4(g) + 9/4 CO(g)", "electronic energy, and free energy at 200, 300 and 400 °C with each gas at 1 bar, in eV": {"rev-vdW-DF2": [5.82, -0.19, -1.3, -2.4], "r²SCAN+rVV10": [6.38, 0.37, -0.74, -1.84], "optB88-vdW": [5.33, -0.68, -1.79, -2.89], "RPBE": [3.73, -2.28, -3.39, -4.49]}, "agreement": "The functionals agree on the sign at 300 °C, where they differ by up to 2.65 eV, or 147% of its mean size.", "by_other_methods": {"about": "Enthalpy at 298 K, partly from measurement. The gases and the solid's free atoms are in each method, in Gaussians, with rev-vdW-DF2's vibrations. The atoms condense by their elements' measured enthalpies of sublimation (CRC Handbook, 2000), and a compound forms from its elements in rev-vdW-DF2. It has no spin–orbit coupling, whose lowering of a heavy atom would put deposition further downhill. No rate or simulation uses it. Against the tabulated enthalpies of 12 reductions of gaseous halides and oxides by H₂, the mean absolute error was 0.46 eV (20% of the mean size) in ωB97M-V, 0.55 (23%) in ωB97M(2) and 0.35 (15%) in CCSD(T). So ωB97M-V missed our pass mark (0.5 eV and 15%). On the 26 reactions by which the slabs' methods were checked, the mean absolute error was 0.72 eV (21% of the mean size) in ωB97M-V, 0.85 (25%) in ωB97M(2) and 0.32 (9.4%) in CCSD(T). On the 3 that burn ligands, the mean absolute error was 1.68 eV (2.7% of the mean size) in ωB97M-V, 1.68 (2.7%) in ωB97M(2) and 0.32 (2.1%) in CCSD(T) (on the 1 that gave a value). No scored case had Rh or Ir.", "enthalpy_at_25_°C_eV": {"CCSD(T)": 4.73, "ωB97M-V": 4.75, "ωB97M(2)": 5.64}}}, "doses": [{"dose": "Ir(EtCp)(cod)", "sum": "Ir(EtCp)(cod)(g) + 12 CCHCHCCHC* + 12 CCHCHC* → Ir(s) + 27 CHCCHCHC*", "steps": [{"step": "Ir(EtCp)(cod)(g) → Ir(EtCp)(cod)*", "rev-vdW-DF2": [-1.34, 0.0, 3.6, 3.6, 3.5], "r²SCAN+rVV10": [-1.66, 0.0, 3.6, 3.6, 3.5], "optB88-vdW": [-1.46, 0.0, 3.6, 3.6, 3.5], "RPBE": [0.24, 0.24, -4.7, -4.1, -3.6]}, {"step": "Ir(EtCp)(cod)* → Ir(cyclo[CCH2CH2CHCHCH2CH2CH])(EtCp)* + H*", "rev-vdW-DF2": [-2.6, 0.51, 9.6, 10.2, 10.7], "r²SCAN+rVV10": [-3.0, 0.4, 10.8, 11.1, 11.4], "optB88-vdW": [-2.39, 0.58, 8.9, 9.6, 10.2], "RPBE": [-0.9, 1.08, 3.6, 5.2, 6.4], "bonds_at_the_saddle": "C–H 1.68 Å", "log10_prefactor": 14.7}, {"step": "Ir(cyclo[CCH2CH2CHCHCH2CH2CH])(EtCp)* → Ir(EtCp)* + cyclo[CCH2CH2CHCHCH2CH2CH]*", "note": "Its lowest proposed path had no saddle. Any further barrier is the height of a pose on that path over the lowest one.", "rev-vdW-DF2": [0.03, 1.37, 0.2, 2.8, 4.6], "r²SCAN+rVV10": [0.0, 1.45, -0.6, 2.0, 4.0], "optB88-vdW": [0.03, 1.33, 0.7, 3.1, 4.9], "RPBE": [-0.43, 1.27, 1.3, 3.6, 5.3], "log10_prefactor": 14.8}, {"step": "cyclo[CCH2CH2CHCHCH2CH2CH]* → cyclo[CCH2CH2CHCCH2CH2CH]* + H*", "rev-vdW-DF2": [-0.47, 0.14, 12.6, 12.7, 12.7], "r²SCAN+rVV10": [-0.57, 0.07, 13.0, 13.1, 13.1], "optB88-vdW": [-0.37, 0.25, 11.4, 11.7, 11.8], "RPBE": [-0.28, 0.3, 10.9, 11.2, 11.5], "bonds_at_the_saddle": "C–H 1.40 Å", "log10_prefactor": 13.9}, {"step": "cyclo[CCH2CH2CHCCH2CH2CH]* → cyclo[CCH2CH2CHCCHCH2CH]* + H*", "rev-vdW-DF2": [-0.38, 0.32, 10.5, 11.0, 11.3], "r²SCAN+rVV10": [-0.43, 0.3, 10.7, 11.1, 11.4], "optB88-vdW": [-0.33, 0.41, 9.6, 10.2, 10.7], "RPBE": [-0.3, 0.4, 9.7, 10.3, 10.7], "bonds_at_the_saddle": "C–H 1.51 Å", "log10_prefactor": 13.8}, {"step": "cyclo[CCH2CH2CHCCHCH2CH]* → cyclo[CCCH2CH2CCHCH2CH]* + H*", "rev-vdW-DF2": [-0.29, 0.32, 10.6, 11.1, 11.4], "r²SCAN+rVV10": [-0.42, 0.21, 11.7, 12.0, 12.2], "optB88-vdW": [-0.24, 0.41, 9.7, 10.3, 10.8], "RPBE": [-0.27, 0.36, 10.2, 10.8, 11.2], "bonds_at_the_saddle": "C–H 1.46 Å", "log10_prefactor": 13.9}, {"step": "Ir(EtCp)* → Ir(cyclo[C(CHCH3)CHCHCHCH])* + H*", "rev-vdW-DF2": [0.16, 0.78, 5.8, 7.0, 7.9], "r²SCAN+rVV10": [0.04, 0.83, 5.3, 6.6, 7.5], "optB88-vdW": [0.23, 0.81, 5.5, 6.8, 7.7], "RPBE": [0.61, 0.95, 4.0, 5.5, 6.6], "bonds_at_the_saddle": "C–H 1.87 Å", "log10_prefactor": 13.9}, {"step": "cyclo[CCCH2CH2CCHCH2CH]* → cyclo[CCCH2CH2CCCH2CH]* + H*", "rev-vdW-DF2": [-0.07, 0.69, 6.9, 8.0, 8.8], "r²SCAN+rVV10": [-0.18, 0.62, 7.6, 8.6, 9.3], "optB88-vdW": [-0.02, 0.77, 6.0, 7.3, 8.2], "RPBE": [-0.04, 0.74, 6.3, 7.5, 8.4], "bonds_at_the_saddle": "C–H 1.39 Å", "log10_prefactor": 14.0}, {"step": "Ir(cyclo[C(CHCH3)CHCHCHCH])* → Ir* + cyclo[C(CHCH3)CHCHCHCH]*", "rev-vdW-DF2": [-0.03, 0.7, 2.7, 4.2], "r²SCAN+rVV10": [-0.05, 1.29, -0.6, 1.7, 3.3], "optB88-vdW": [0.04, 0.7, 2.7, 4.2], "RPBE": [0.49, 1.71, -5.0, -2.0, 0.2], "bonds_at_the_saddle": "Ir–C 2.68 Å", "log10_prefactor": 13.0}, {"step": "cyclo[CCCH2CH2CCCH2CH]* → CCH2CH2CCCH2CHC*", "rev-vdW-DF2": [-0.8, 1.03, 2.8, 4.6, 5.9], "r²SCAN+rVV10": [-0.93, 1.01, 2.9, 4.7, 6.0], "optB88-vdW": [-0.78, 1.07, 2.3, 4.3, 5.6], "RPBE": [-0.93, 1.03, 2.8, 4.6, 5.9], "bonds_at_the_saddle": "C–C 1.93 Å", "log10_prefactor": 13.6}, {"step": "CCH2CH2CCCH2CHC* → CCH2CH2CCCHCHC* + H*", "rev-vdW-DF2": [0.07, 1.09, 3.6, 5.4, 6.6], "r²SCAN+rVV10": [0.11, 1.2, 2.4, 4.3, 5.7], "optB88-vdW": [0.02, 1.11, 3.4, 5.1, 6.4], "RPBE": [0.02, 1.12, 3.2, 5.0, 6.3], "bonds_at_the_saddle": "C–H 1.46 Å", "log10_prefactor": 14.9}, {"step": "cyclo[C(CHCH3)CHCHCHCH]* → cyclo[C(CHCH2)CHCHCHCH]* + H*", "rev-vdW-DF2": [-0.11, 0.69, 6.5, 7.6, 8.4], "r²SCAN+rVV10": [-0.17, 0.67, 6.8, 7.9, 8.6], "optB88-vdW": [-0.03, 0.81, 5.4, 6.7, 7.6], "RPBE": [0.09, 0.87, 4.6, 6.1, 7.1], "bonds_at_the_saddle": "C–H 1.48 Å", "log10_prefactor": 13.7}, {"step": "cyclo[C(CHCH2)CHCHCHCH]* → cyclo[C(CHCH)CHCHCHCH]* + H*", "rev-vdW-DF2": [0.07, 0.71, 6.8, 8.0, 8.8], "r²SCAN+rVV10": [-0.05, 0.63, 7.7, 8.7, 9.4], "optB88-vdW": [0.15, 0.82, 5.6, 7.0, 7.9], "RPBE": [0.12, 0.77, 6.1, 7.4, 8.3], "bonds_at_the_saddle": "C–H 1.47 Å", "log10_prefactor": 14.2}, {"step": "CCH2CH2CCCHCHC* → CCH2CH2C* + CCHCHC*", "rev-vdW-DF2": [-0.35, 1.54, -2.4, 0.3, 2.3], "r²SCAN+rVV10": [-0.51, 1.61, -3.2, -0.3, 1.7], "optB88-vdW": [-0.17, 1.6, -3.1, -0.3, 1.8], "RPBE": [-0.23, 1.59, -3.0, -0.1, 1.9], "bonds_at_the_saddle": "C–C 1.94 Å", "log10_prefactor": 13.9}, {"step": "cyclo[C(CHCH)CHCHCHCH]* → cyclo[C(CHC)CHCHCHCH]* + H*", "rev-vdW-DF2": [0.06, 0.56, 8.6, 9.4, 10.0], "r²SCAN+rVV10": [0.03, 0.53, 8.9, 9.7, 10.3], "optB88-vdW": [0.1, 0.62, 8.0, 8.9, 9.6], "RPBE": [0.09, 0.58, 8.3, 9.2, 9.8], "bonds_at_the_saddle": "C–H 1.54 Å", "log10_prefactor": 14.3}, {"step": "cyclo[C(CHC)CHCHCHCH]* → cyclo[C(CHC)CCHCHCH]* + H*", "rev-vdW-DF2": [0.53, 1.11, 2.8, 4.6, 5.9], "r²SCAN+rVV10": [0.48, 1.11, 2.7, 4.6, 5.9], "optB88-vdW": [0.61, 1.22, 1.5, 3.6, 5.0], "RPBE": [0.58, 1.19, 1.9, 3.9, 5.3], "bonds_at_the_saddle": "C–H 1.56 Å", "log10_prefactor": 14.3}, {"step": "cyclo[C(CHC)CCHCHCH]* → cyclo[C(CHC)CCCHCH]* + H*", "rev-vdW-DF2": [0.47, 1.09, 3.6, 5.5, 6.9], "r²SCAN+rVV10": [0.55, 1.16, 3.0, 5.0, 6.4], "optB88-vdW": [0.32, 1.01, 4.5, 6.3, 7.5], "RPBE": [0.08, 0.84, 6.3, 7.8, 8.8], "bonds_at_the_saddle": "C–H 1.49 Å", "log10_prefactor": 15.2}, {"step": "cyclo[C(CHC)CCCHCH]* → CCHCHC(C)CHC*", "note": "Its top is the highest of several saddles.", "rev-vdW-DF2": [-0.96, 0.18, 11.5, 11.8, 12.0], "r²SCAN+rVV10": [-1.16, 0.16, 11.7, 11.9, 12.1], "optB88-vdW": [-0.8, 0.26, 10.6, 11.0, 11.3], "RPBE": [-0.69, 0.26, 10.6, 11.0, 11.3], "bonds_at_the_saddle": "C–C 1.81 Å", "log10_prefactor": 13.3}, {"step": "CCHCHC(C)CHC* → CCHCHCCHC* + C*", "rev-vdW-DF2": [0.07, 1.46, -2.2, 0.4, 2.3], "r²SCAN+rVV10": [-0.01, 1.42, -1.8, 0.8, 2.6], "optB88-vdW": [0.04, 1.51, -2.7, 0.1, 2.0], "RPBE": [0.05, 1.61, -3.8, -0.9, 1.2], "bonds_at_the_saddle": "C–C 2.71 Å", "log10_prefactor": 13.3}, {"step": "CCHCHCCHC* → CHCCHCHC* + C*", "times": "13", "rev-vdW-DF2": [0.17, 1.29, -0.2, 2.1, 3.8], "r²SCAN+rVV10": [0.1, 1.31, -0.5, 1.9, 3.6], "optB88-vdW": [0.2, 1.27, -0.1, 2.2, 3.9], "RPBE": [0.21, 1.31, -0.4, 1.9, 3.6], "bonds_at_the_saddle": "C–C 2.23 Å", "log10_prefactor": 13.4}, {"step": "CCH2CH2C* → CCH2CHC* + H*", "rev-vdW-DF2": [0.28, 0.99, 3.7, 5.4, 6.5], "r²SCAN+rVV10": [0.16, 0.93, 4.4, 5.9, 6.9], "optB88-vdW": [0.35, 1.08, 2.8, 4.6, 5.9], "RPBE": [0.43, 1.15, 2.1, 4.0, 5.3], "bonds_at_the_saddle": "C–H 1.63 Å", "log10_prefactor": 14.1}, {"step": "CCH2CHC* → CCHCHC* + H*", "rev-vdW-DF2": [-0.14, 0.8, 5.8, 7.1, 8.0], "r²SCAN+rVV10": [-0.23, 0.75, 6.4, 7.6, 8.4], "optB88-vdW": [-0.08, 0.9, 4.8, 6.2, 7.3], "RPBE": [-0.02, 0.93, 4.5, 6.0, 7.0], "bonds_at_the_saddle": "C–H 1.47 Å", "log10_prefactor": 14.1}, {"step": "C* + H* → CH*", "times": "14", "rev-vdW-DF2": [-0.47, 0.63, 6.5, 7.6, 8.4], "r²SCAN+rVV10": [-0.37, 0.68, 6.0, 7.2, 8.1], "optB88-vdW": [-0.5, 0.66, 6.2, 7.3, 8.2], "RPBE": [-0.54, 0.62, 6.6, 7.7, 8.5], "bonds_at_the_saddle": "C–H 1.53 Å", "log10_prefactor": 13.2}, {"step": "CCHCHC* + CH* → CHCCHCHC*", "times": "14", "note": "Its lowest proposed path had no saddle. Any further barrier is the height of a pose on that path over the lowest one.", "rev-vdW-DF2": [0.46, -1.8, 0.8, 2.7], "r²SCAN+rVV10": [0.66, 1.61, -4.1, -1.0, 1.1], "optB88-vdW": [0.28, 1.27, -0.4, 2.0, 3.6], "RPBE": [0.27, 1.25, -0.3, 2.1, 3.7], "log10_prefactor": 13.1}, {"step": "Ir* → Ir(s)", "reaction_energy_eV": {"rev-vdW-DF2": -1.83, "r²SCAN+rVV10": -1.93, "optB88-vdW": -1.73, "RPBE": -1.72}}]}, {"dose": "CH3OH", "sum": "27 CHCCHCHC* + 9/4 CH3OH(g) → 12 CCHCHCCHC* + 12 CCHCHC* + 15/2 C2H4(g) + 9/4 CO(g)", "steps": [{"step": "CHCCHCHC* → CCHCHC* + CH*", "times": "15", "note": "Its lowest proposed path had no saddle. Any further barrier is the height of a pose on that path over the lowest one.", "rev-vdW-DF2": [-0.46, 3.3, 4.9, 6.1], "r²SCAN+rVV10": [-0.66, 0.95, 3.2, 4.9, 6.1], "optB88-vdW": [-0.28, 0.99, 2.8, 4.5, 5.8], "RPBE": [-0.27, 0.98, 2.9, 4.6, 5.8], "log10_prefactor": 13.2}, {"step": "CCHCHC* → CHCHC* + C*", "times": "3", "rev-vdW-DF2": [0.53, 1.65, -3.9, -0.9, 1.2], "r²SCAN+rVV10": [0.42, 1.69, -4.3, -1.3, 0.9], "optB88-vdW": [0.54, 1.65, -4.0, -0.9, 1.2], "RPBE": [0.57, 1.69, -4.3, -1.2, 0.9], "bonds_at_the_saddle": "C–C 2.13 Å", "log10_prefactor": 13.6}, {"step": "CH3OH(g) → CH3OH*", "times": "9/4", "rev-vdW-DF2": [-0.71, 0.0, 5.2, 5.1, 5.1], "r²SCAN+rVV10": [-0.9, 0.0, 5.2, 5.1, 5.1], "optB88-vdW": [-0.73, 0.0, 5.2, 5.1, 5.1], "RPBE": [-0.04, 0.0, 1.5, 1.7, 1.8]}, {"step": "CHCHC* → CHC* + CH*", "times": "3", "rev-vdW-DF2": [0.0, 1.27, 0.6, 2.9, 4.5], "r²SCAN+rVV10": [-0.08, 1.32, 0.2, 2.5, 4.1], "optB88-vdW": [0.05, 1.3, 0.4, 2.7, 4.3], "RPBE": [0.01, 1.29, 0.5, 2.8, 4.4], "bonds_at_the_saddle": "C–C 2.00 Å", "log10_prefactor": 14.1}, {"step": "CH3OH* → CH2OH* + H*", "times": "9/4", "rev-vdW-DF2": [-0.22, 0.72, 6.8, 7.9, 8.7], "r²SCAN+rVV10": [-0.32, 0.75, 6.5, 7.7, 8.5], "optB88-vdW": [-0.16, 0.81, 5.9, 7.1, 8.1], "RPBE": [-0.01, 0.75, 6.5, 7.7, 8.5], "bonds_at_the_saddle": "C–H 1.53 Å", "log10_prefactor": 14.3}, {"step": "CH2OH* → CHOH* + H*", "times": "9/4", "rev-vdW-DF2": [-0.31, 0.43, 9.5, 10.1, 10.5], "r²SCAN+rVV10": [-0.33, 0.36, 10.2, 10.7, 11.0], "optB88-vdW": [-0.29, 0.54, 8.3, 9.1, 9.6], "RPBE": [-0.43, 0.51, 8.6, 9.3, 9.9], "bonds_at_the_saddle": "C–H 1.40 Å", "log10_prefactor": 13.8}, {"step": "CHOH* → HCO* + H*", "times": "9/4", "rev-vdW-DF2": [-0.3, 0.39, 10.2, 10.6, 11.0], "r²SCAN+rVV10": [-0.4, 0.44, 9.7, 10.2, 10.6], "optB88-vdW": [-0.29, 0.4, 10.1, 10.6, 10.9], "RPBE": [-0.14, 0.45, 9.6, 10.1, 10.5], "bonds_at_the_saddle": "O–H 1.40 Å", "log10_prefactor": 14.1}, {"step": "HCO* → CO* + H*", "times": "9/4", "rev-vdW-DF2": [-1.07, 0.51, 8.8, 9.6, 10.2], "r²SCAN+rVV10": [-1.16, 0.61, 7.7, 8.8, 9.5], "optB88-vdW": [-1.07, 0.5, 8.9, 9.7, 10.3], "RPBE": [-1.24, 0.36, 10.4, 10.9, 11.3], "bonds_at_the_saddle": "C–H 1.18 Å", "log10_prefactor": 14.1}, {"step": "CO* → CO(g)", "times": "9/4", "rev-vdW-DF2": [2.18, 2.18, -6.5, -2.7, 0.0], "r²SCAN+rVV10": [2.43, 2.43, -9.2, -4.8, -1.8], "optB88-vdW": [2.13, 2.13, -6.0, -2.3, 0.4], "RPBE": [1.8, 1.8, -2.5, 0.7, 2.9], "log10_prefactor": 16.5}, {"step": "CH* → C* + H*", "times": "9", "rev-vdW-DF2": [0.47, 1.1, 2.6, 4.5, 5.8], "r²SCAN+rVV10": [0.37, 1.05, 3.2, 4.9, 6.2], "optB88-vdW": [0.5, 1.9, 3.9, 5.3], "RPBE": [0.54, 1.9, 3.9, 5.3], "bonds_at_the_saddle": "C–H 1.53 Å", "log10_prefactor": 14.2}, {"step": "CHCCHCHC* + C* → CCHCHCCHC*", "times": "12", "rev-vdW-DF2": [-0.17, 1.11, 1.1, 3.2, 4.6], "r²SCAN+rVV10": [-0.1, 1.21, 0.0, 2.3, 3.9], "optB88-vdW": [-0.2, 1.07, 1.6, 3.5, 4.9], "RPBE": [-0.21, 1.1, 1.3, 3.3, 4.8], "bonds_at_the_saddle": "C–C 2.23 Å", "log10_prefactor": 13.0}, {"step": "CHC* + H* → CH2C*", "times": "3", "rev-vdW-DF2": [-0.66, 0.78, 5.0, 6.4, 7.3], "r²SCAN+rVV10": [-0.58, 0.89, 3.8, 5.4, 6.5], "optB88-vdW": [-0.72, 0.78, 4.9, 6.3, 7.3], "RPBE": [-0.75, 0.8, 4.7, 6.1, 7.1], "bonds_at_the_saddle": "C–H 1.60 Å", "log10_prefactor": 13.2}, {"step": "CH2C* + H* → CH2CH*", "times": "3", "rev-vdW-DF2": [0.45, 0.62, 6.2, 7.3, 8.1], "r²SCAN+rVV10": [0.6, 0.64, 5.5, 6.8, 7.7], "optB88-vdW": [0.39, 0.65, 6.0, 7.1, 8.0], "RPBE": [0.42, 0.62, 6.3, 7.4, 8.2], "bonds_at_the_saddle": "C–H 1.39 Å", "log10_prefactor": 12.8}, {"step": "2 CH* → C2H2*", "times": "9/2", "rev-vdW-DF2": [0.63, 1.26, -0.6, 1.8, 3.5], "r²SCAN+rVV10": [0.71, 1.31, -1.2, 1.3, 3.0], "optB88-vdW": [0.56, 1.23, -0.3, 2.0, 3.6], "RPBE": [0.58, 1.23, -0.3, 2.0, 3.6], "bonds_at_the_saddle": "C–C 2.33 Å", "log10_prefactor": 12.9}, {"step": "C2H2* + H* → CH2CH*", "times": "9/2", "rev-vdW-DF2": [0.35, 0.67, 5.7, 6.9, 7.8], "r²SCAN+rVV10": [0.48, 0.69, 5.4, 6.7, 7.6], "optB88-vdW": [0.29, 0.71, 5.3, 6.6, 7.5], "RPBE": [0.29, 0.67, 5.7, 6.9, 7.8], "bonds_at_the_saddle": "C–H 1.37 Å", "log10_prefactor": 12.8}, {"step": "CH2CH* + H* → C2H4*", "times": "15/2", "rev-vdW-DF2": [0.17, 0.45, 8.0, 8.8, 9.4], "r²SCAN+rVV10": [0.25, 0.45, 8.0, 8.8, 9.4], "optB88-vdW": [0.08, 0.48, 7.6, 8.5, 9.2], "RPBE": [0.06, 0.45, 8.0, 8.8, 9.4], "bonds_at_the_saddle": "C–H 1.48 Å", "log10_prefactor": 12.7}, {"step": "C2H4* → C2H4(g)", "times": "15/2", "rev-vdW-DF2": [1.39, 1.39, 2.7, 5.1, 6.8], "r²SCAN+rVV10": [1.6, 1.6, 0.4, 3.2, 5.2], "optB88-vdW": [1.35, 1.35, 3.1, 5.5, 7.1], "RPBE": [0.61, 0.61, 11.0, 12.0, 12.7], "log10_prefactor": 17.3}]}]}, "competing_reactions": {"fastest_steps_of_each_reactant_and_ligand": {"Ir(EtCp)(cod)*": [{"step": "Ir(EtCp)(cod)* → Ir(cyclo[CCH2CH2CHCHCH2CH2CH])(EtCp)* + H*", "values": "as above"}, {"step": "Ir(EtCp)(cod)* → Ir(cyclo[C(CHCH3)CHCHCHCH])(cod)* + H*", "rev-vdW-DF2": [-2.92, 0.54, 8.8, 9.5, 9.9], "r²SCAN+rVV10": [-3.35, 0.43, 10.0, 10.4, 10.8], "optB88-vdW": [-2.7, 0.67, 7.4, 8.3, 9.0], "RPBE": [-1.21, 1.11, 2.7, 4.4, 5.7], "bonds_at_the_saddle": "C–H 1.53 Å", "log10_prefactor": 14.2}, {"step": "Ir(EtCp)(cod)* → Ir(EtCp)(cod)(g)", "rev-vdW-DF2": [1.34, 1.34, 4.5, 6.8, 8.4], "r²SCAN+rVV10": [1.66, 1.66, 1.1, 4.0, 6.0], "optB88-vdW": [1.46, 1.46, 3.2, 5.7, 7.5], "RPBE": [-0.24, 0.0, 13.0, 13.1, 13.1], "log10_prefactor": 18.6}], "CH3OH*": [{"step": "CH3OH* → CH3OH(g)", "rev-vdW-DF2": [0.71, 0.71, 9.6, 10.7, 11.4], "r²SCAN+rVV10": [0.9, 0.9, 7.5, 9.0, 10.0], "optB88-vdW": [0.73, 0.73, 9.4, 10.5, 11.3], "RPBE": [0.04, 0.04, 13.0, 13.1, 13.1], "log10_prefactor": 16.9}, {"step": "CH3OH* → CH2OH* + H*", "values": "as above"}, {"step": "CH3OH* → CH3O* + H*", "rev-vdW-DF2": [0.16, 0.7, 6.9, 7.8, 8.5], "r²SCAN+rVV10": [0.09, 0.77, 6.2, 7.2, 8.0], "optB88-vdW": [0.17, 0.73, 6.6, 7.6, 8.3], "RPBE": [0.36, 0.81, 5.7, 6.9, 7.7], "bonds_at_the_saddle": "O–H 1.46 Å", "log10_prefactor": 14.0}], "(EtCp)*": [{"step": "(EtCp)* → cyclo[C(CHCH3)CHCHCHCH]* + H*", "rev-vdW-DF2": [-0.56, 0.42, 9.7, 10.3, 10.8], "r²SCAN+rVV10": [-0.69, 0.35, 10.5, 10.9, 11.3], "optB88-vdW": [-0.5, 0.51, 8.7, 9.5, 10.0], "RPBE": [-0.36, 0.56, 8.2, 9.0, 9.7], "bonds_at_the_saddle": "C–H 1.39 Å", "log10_prefactor": 14.0}], "cod*": [{"step": "cod* → cyclo[CCH2CH2CHCHCH2CH2CH]* + H*", "rev-vdW-DF2": [-0.43, 0.13, 12.6, 12.6, 12.6], "r²SCAN+rVV10": [-0.46, 0.09, 13.0, 12.9, 12.9], "optB88-vdW": [-0.35, 0.25, 11.3, 11.5, 11.7], "RPBE": [-0.35, 0.22, 11.5, 11.8, 11.9], "bonds_at_the_saddle": "C–H 1.46 Å", "log10_prefactor": 13.7}, {"step": "cod* → cod(g)", "rev-vdW-DF2": [2.07, 2.07, -2.9, 0.9, 3.6], "r²SCAN+rVV10": [2.54, 2.54, -7.9, -3.2, 0.1], "optB88-vdW": [1.95, 1.95, -1.6, 2.0, 4.5], "RPBE": [-0.05, 0.0, 13.0, 13.1, 13.1], "log10_prefactor": 19.2}]}, "the_precursor_alone": {"about": "One dose and purge of the precursor on the clean face at 400 °C, in rev-vdW-DF2's simulation.", "gases_given_off_less_taken_up_per_nm2": {"H2(g)": 8.6, "Ir(EtCp)(cod)(g)": -1.3}, "left_on_each_nm2": {"CCHCHC*": 2.1, "CCHCHCCHC*": 1.3, "CCHCHC(C)CHC*": 0.38}, "one_of_its_routes": "Ir(EtCp)(cod)(g) → Ir(s) + CCHCHC(C)CHC* + 2 CCHCHC* + 7 H2(g)", "steps": [{"step": "Ir(EtCp)(cod)(g) → Ir(EtCp)(cod)*", "values": "as above"}, {"step": "Ir(EtCp)(cod)* → Ir(cyclo[CCH2CH2CHCHCH2CH2CH])(EtCp)* + H*", "values": "as above"}, {"step": "Ir(cyclo[CCH2CH2CHCHCH2CH2CH])(EtCp)* → Ir(EtCp)* + cyclo[CCH2CH2CHCHCH2CH2CH]*", "values": "as above"}, {"step": "cyclo[CCH2CH2CHCHCH2CH2CH]* → cyclo[CCH2CH2CHCCH2CH2CH]* + H*", "values": "as above"}, {"step": "cyclo[CCH2CH2CHCCH2CH2CH]* → cyclo[CCH2CH2CHCCHCH2CH]* + H*", "values": "as above"}, {"step": "cyclo[CCH2CH2CHCCHCH2CH]* → cyclo[CCCH2CH2CCHCH2CH]* + H*", "values": "as above"}, {"step": "Ir(EtCp)* → Ir(cyclo[C(CHCH3)CHCHCHCH])* + H*", "values": "as above"}, {"step": "cyclo[CCCH2CH2CCHCH2CH]* → cyclo[CCCH2CH2CCCH2CH]* + H*", "values": "as above"}, {"step": "Ir(cyclo[C(CHCH3)CHCHCHCH])* → Ir* + cyclo[C(CHCH3)CHCHCHCH]*", "values": "as above"}, {"step": "cyclo[CCCH2CH2CCCH2CH]* → CCH2CH2CCCH2CHC*", "values": "as above"}, {"step": "CCH2CH2CCCH2CHC* → CCH2CH2CCCHCHC* + H*", "values": "as above"}, {"step": "cyclo[C(CHCH3)CHCHCHCH]* → cyclo[C(CHCH2)CHCHCHCH]* + H*", "values": "as above"}, {"step": "cyclo[C(CHCH2)CHCHCHCH]* → cyclo[C(CHCH)CHCHCHCH]* + H*", "values": "as above"}, {"step": "CCH2CH2CCCHCHC* → CCH2CH2C* + CCHCHC*", "values": "as above"}, {"step": "cyclo[C(CHCH)CHCHCHCH]* → cyclo[C(CHC)CHCHCHCH]* + H*", "values": "as above"}, {"step": "cyclo[C(CHC)CHCHCHCH]* → cyclo[C(CHC)CCHCHCH]* + H*", "values": "as above"}, {"step": "cyclo[C(CHC)CCHCHCH]* → cyclo[C(CHC)CCCHCH]* + H*", "values": "as above"}, {"step": "cyclo[C(CHC)CCCHCH]* → CCHCHC(C)CHC*", "values": "as above"}, {"step": "CCH2CH2C* → CCH2CHC* + H*", "values": "as above"}, {"step": "CCH2CHC* → CCHCHC* + H*", "values": "as above"}, {"step": "2 H* → H2*", "times": "7", "rev-vdW-DF2": [0.96, 1.01, 4.0, 6.0, 7.3], "r²SCAN+rVV10": [1.18, 1.19, 2.2, 4.4, 6.0], "optB88-vdW": [0.88, 0.95, 4.7, 6.5, 7.8], "RPBE": [0.77, 0.93, 4.9, 6.7, 7.9], "bonds_at_the_saddle": "H–H 0.76 Å", "log10_prefactor": 14.9}, {"step": "H2* → H2(g)", "times": "7", "rev-vdW-DF2": [0.05, 0.05, 11.1, 11.0, 11.0], "r²SCAN+rVV10": [0.06, 0.06, 11.0, 10.9, 10.9], "optB88-vdW": [0.06, 0.06, 11.0, 10.9, 10.9], "RPBE": [-0.02, 0.0, 11.8, 11.6, 11.5], "log10_prefactor": 11.4}, {"step": "Ir* → Ir(s)", "values": "as above"}]}, "by_thermodynamics": {"about": "Each reactant's most favourable overall reaction by itself or with the film, whatever its rate, among the calculated solids and this network's gases, by rev-vdW-DF2's free energy at 300 °C.", "Ir(EtCp)(cod)": {"reaction": "Ir(EtCp)(cod)(g) → Ir(s) + 39/4 C(s) + 21/4 CH4(g)", "electronic energy, and free energy at 200, 300 and 400 °C with each gas at 1 bar, in eV": {"rev-vdW-DF2": [-5.79, -8.85, -9.42, -9.96], "r²SCAN+rVV10": [-5.97, -9.03, -9.59, -10.14], "optB88-vdW": [-5.98, -9.04, -9.61, -10.15], "RPBE": [-5.19, -8.25, -8.82, -9.37]}, "agreement": "The functionals agree on the sign at 300 °C, where they differ by up to 0.79 eV, or 8% of its mean size."}, "CH3OH": {"reaction": "CH3OH(g) → 1/4 CO2(g) + 3/4 CH4(g) + 1/2 H2O(g)", "electronic energy, and free energy at 200, 300 and 400 °C with each gas at 1 bar, in eV": {"rev-vdW-DF2": [-0.68, -0.99, -1.04, -1.09], "r²SCAN+rVV10": [-0.7, -1.01, -1.06, -1.11], "optB88-vdW": [-0.68, -0.99, -1.04, -1.1], "RPBE": [-0.78, -1.09, -1.15, -1.2]}, "agreement": "The functionals agree on the sign at 300 °C, where they differ by up to 0.11 eV, or 10% of its mean size."}}, "decomposition_in_the_gas": {"method": "Single points in Gaussian bases in our DFT code, on PBE0-D3(BJ) structures, for the single steps that a search with the learned potential OrbMol-v2 found likeliest. Saddles have transition-state theory's rates, and bonds that break without one a ceiling, from rejoining at every collision. The rates are for 10 Pa of the vapour in 100 Pa of N2, and are forward ones alone, so less is lost where the products rejoin. Surfaces, chains and routes of several steps aren't counted, and can be far faster. Against 5 measured rates of silanes' and aluminium alkyls' eliminations at high pressure, the rates were off by a mean factor of 18.1 in ωB97M-V, 19.8 in PBE0-D3(BJ) and 86.0 in r²SCAN-D4. As free-energy barriers, in ωB97M-V, 8 differences between them of over 0.2 eV (0.68 on average) were 29% off, and 100% had the right sign. So ωB97M-V missed our pass mark (tenfold, with differences under 50% off and 85% right in sign). No transition metal's rate was checked, nor the slowing at low pressure. These rates aren't in the simulation.", "Ir(EtCp)(cod)": {"fastest_at_400_°C": "Ir(EtCp)(cod) → Ir(cyclo[C(CH2)CHCHCHCH])(cod) + CH3", "doubts": ["A cyclic diene can pass its hydrogens to the metal and on to another ligand, or lose them as H2, in several steps, which the total lacks."], "log10 of a ceiling on the calculated channels' forward rate per second at 200, 300 and 400 °C": {"ωB97M-V": [-18.6, -12.0, -7.3], "PBE0-D3(BJ)": [-16.9, -10.6, -6.1], "r²SCAN-D4": [-13.4, -7.7, -3.7], "ωB97M(2)": [-18.9, -12.2, -7.5]}}, "CH3OH": {"fastest_at_400_°C": "CH3OH → CH3 + OH", "log10 of a ceiling on the calculated channels' forward rate per second at 200, 300 and 400 °C": {"ωB97M-V": [-27.2, -20.1, -15.0], "PBE0-D3(BJ)": [-26.3, -19.3, -14.4], "r²SCAN-D4": [-24.5, -17.9, -13.2], "ωB97M(2)": [-27.5, -20.3, -15.2], "CCSD(T)": [-26.8, -19.7, -14.8]}}}}, "simulated_growth": {"about": "Simulated every 25 °C. Growth is the metal's atoms a nm² in the last cycle, and counts from 0.15. It's unlimited, as in chemical vapour deposition, if it's over 30 or if a dose of the precursor by itself still deposits over a quarter as much after 200 to 1,900 s of it, on the shared steps, which lack any traps or routes that this cycle's add. That deposit may then still be changing, by tenfold or more. What one reactant deposits otherwise is named at about that share, and etching is a net loss of the metal. Such rates assume an endless supply of gas. Self-limited growth needn't be saturated, since the cycle may clear the residues that stop a reactant by itself. A window is where growth is self-limited, the metal's share of the deposit is within 9 at.% of the film's, the precursor doesn't go on depositing with its residues, and no foreign solid is named. One is named only if it's favoured at the end of every dose (in unlimited growth, of the precursor's), among the elements and the incomplete set of compounds, nearly all binary, that were calculated. The face also has to hold over one atom a nm² of each of its foreign elements, even if only in whole ligands, so a solid may be favoured within a window too. Of several, the one that gains most for each of its atoms is named, though another may be more stable. All four functionals put every checked deposition from a halide, a carbonyl or RuO4 too far uphill, by about half of its enthalpy's mean size, so a lack of growth, or etching, may be false even where they agree.", "doubt": "The precursor's carbon has no sink in the model's main runs, so any that stays shuts the face, and limits the growth by assumption. A lack of deposition by the precursor alone, or a window's upper end, is therefore no sign that it's stable. In the other limit, if its carbon can also become graphite with no barrier, which may be too easy, the precursor alone first goes on depositing at 350 °C in rev-vdW-DF2. Only bare C atoms and chains become graphite, so any other fragments can jam the face, and delay that by over 100 K.", "rev-vdW-DF2": {"outcomes": {"50 to 650 °C": "no growth of Ir, with solid C favoured"}, "°C": [100, 150, 200, 250, 300, 350, 400], "Ir in a cycle": [0, 0, 0, 0, 0, 0, 0], "Ir from the precursor alone, with no sink for its carbon": [0, 0, 0, 0, 0, 0, 0], "Ir from the precursor alone, if its residues can form solids, and its carbon graphite, with no barrier": [0, 0, 0, 0, 0, 0.86, 2.1], "C left in broken ligands by its first dose": [12, 14, 20, 20, 20, 20, 19], "at_400_°C_where_the_cycles_give_no_growth": {"left_on_each_nm2": {"CCHCHCCHC*": 2.7, "CCHCHC*": 1.1, "O*": 0.81}}}, "r²SCAN+rVV10": {"outcomes": {"50 to 650 °C": "no growth of Ir, with solid C favoured"}, "°C": [100, 150, 200, 250, 300, 350, 400], "Ir in a cycle": [0, 0, 0, 0, 0, 0, 0], "Ir from the precursor alone, with no sink for its carbon": [0, 0.015, 0, 0, 0, 0, 0], "Ir from the precursor alone, if its residues can form solids, and its carbon graphite, with no barrier": [0, 0.015, 0, 0, 0, 0, 0], "C left in broken ligands by its first dose": [12, 12, 19, 21, 21, 21, 20], "at_400_°C_where_the_cycles_give_no_growth": {"left_on_each_nm2": {"CCHCHCCHC*": 2.0, "CCHCHC*": 1.9, "CCH2CH2CCCHCHC*": 0.093}}}, "optB88-vdW": {"outcomes": {"50 to 650 °C": "no growth of Ir, with solid C favoured"}, "°C": [100, 150, 200, 250, 300, 350, 400], "Ir in a cycle": [0.0062, 0, 0, 0, 0, 0, 0], "Ir from the precursor alone, with no sink for its carbon": [0, 0, 0, 0, 0, 0, 0], "Ir from the precursor alone, if its residues can form solids, and its carbon graphite, with no barrier": [0, 0, 0, 0, 0, 1.9], "C left in broken ligands by its first dose": [11, 15, 21, 21, 21, 21, 20], "at_400_°C_where_the_cycles_give_no_growth": {"left_on_each_nm2": {"CCHCHCCHC*": 2.1, "CCHCHC*": 1.7, "CCH2CH2CCCHCHC*": 0.13}}}, "RPBE": {"outcomes": {"50 to 650 °C": "no growth of Ir"}, "°C": [100, 150, 200, 250, 300, 350, 400], "Ir in a cycle": [0, 0, 0, 0, 0, 0, 0], "Ir from the precursor alone, with no sink for its carbon": [0, 0, 0, 0, 0, 0, 0], "Ir from the precursor alone, if its residues can form solids, and its carbon graphite, with no barrier": [0, 0, 0, 0, 0, 0, 0], "C left in broken ligands by its first dose": [0, 0, 0, 0, 0, 0, 0], "at_400_°C_where_the_cycles_give_no_growth": {"left_on_each_nm2": {"C*": 0.7, "O*": 0.12}}}, "rev-vdW-DF2, if every adsorbate crowds every other": {"50 to 650 °C": "no growth of Ir, with solid C favoured"}}, "one_simulated_cycle": {"about": "Cycle 100 of rev-vdW-DF2's simulation at 400 °C, on each nm². Only the largest amounts are given.", "doses": [{"dose": "Ir(EtCp)(cod)", "gases_given_off_less_taken_up": {}, "left_after_its_purge": {"CCHCHCCHC*": 2.7, "CCHCHC*": 1.1, "O*": 0.81}}, {"dose": "CH3OH", "gases_given_off_less_taken_up": {}, "left_after_its_purge": {"CCHCHCCHC*": 2.7, "CCHCHC*": 1.1, "O*": 0.81}}]}, "simulated_window_up_to_400_°C": {"rev-vdW-DF2": "none", "r²SCAN+rVV10": "none", "optB88-vdW": "none", "RPBE": "none", "agreement": "No functional has one.", "rev-vdW-DF2, if every adsorbate crowds every other": "none"}}